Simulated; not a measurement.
{"formula": "SnGe7Te8", "space_group": "R3m", "property": "point defect", "of": {"defect": "Ga on Ge's site", "site": ["Ge", "9b", 0.1672, 0.8328, 0.3267]}, "method": {"name": "r²SCAN+rVV10 supercell at one k-point, searched from several starting structures in PBEsol, corrected for its size, and set against HSE06's band edges, with the energies from a larger supercell of 128 atoms at four k-points", "program": "VASP 6.6.1, with our DFT code for the band edges and the permittivity, and pydefect 0.10.1 for the correction", "known_error": "Twenty donors' levels were 0.15 eV from measured ones on average, but the seven deeper than 0.1 eV were 0.4 off and the worst 1.4; formation energies were 0.5 eV off for Schottky and Frenkel pairs, nearly all in halides, and a like calculation of neutral oxygen vacancies was 0.8 eV off; those tests had no larger supercell."}, "notes": ["Only the nearest neighbours are listed, so longer bonds may be left out.", "The remaining notes are on the crystal's structure and ground state.", "The ground state's two gaps alone don't show whether spin–orbit coupling has inverted the bands."], "caution": "The crystal's structure or ground state is in some doubt; see the notes after the results.", "values": {"host_band_gap_eV": 0.56, "stable_charges": [0, -1], "transition_levels": [{"charges": "0/-1", "above_valence_band_eV": 0.0, "below_conduction_band_eV": 0.55, "kind": "shallow acceptor"}], "formation_energy_with_fermi_level_at_valence_band_top_eV": {"0": 0.5, "-1": 0.5}, "formation_energy_with_fermi_level_in_mid_gap_eV": 0.22, "growth_for_these_energies": {"favours_the_defect": "most", "chemical_potentials_from_elements_at_0_K_eV": {"Ga": -0.76, "Ge": 0.0}, "in_equilibrium_with": ["the phases into which the crystal would decompose, in its place", "elemental Ge", "solid SnTe from the Materials Project", "solid Ga₆SnTe₁₀ from the Materials Project"]}}, "structure": {"cell": {"a": 8.415, "c": 21.837}, "sites": [["Sn", "3a", 0, 0, 0], ["Ge", "3a", 0, 0, 0.4979], ["Ge", "9b", 0.1672, 0.8328, 0.3267], ["Ge", "9b", 0.1662, 0.8338, 0.8279], ["Te", "3a", 0, 0, 0.2611], ["Te", "3a", 0, 0, 0.7614], ["Te", "9b", 0.1619, 0.8381, 0.5923], ["Te", "9b", 0.1685, 0.8315, 0.0964]], "relaxed_in": "r²SCAN+rVV10", "starting_structure": "an ordered model of a disordered alloy, made by putting other elements into a structure from the Materials Project or the Crystallography Open Database and relaxing it with the learned potential PET-OMat"}, "ground_state": {"method": "r²SCAN+rVV10", "program": "our DFT code", "energy_above_hull_meV_per_atom": 30, "magnetic_order": "none"}, "notes_on_the_results": {"notes": ["Charges from +1 to −1 were calculated, in a supercell of 64 atoms whose images lie 12.1 Å apart. There, at one mean-value k-point, away from Γ, VASP relaxed eight defect structures with PBEsol, and then, with r²SCAN+rVV10, the best at each charge that the defect held. A relaxation stops, often at its first step in the second functional, once it is predicted to gain under 4 meV more in the first or 8 meV in the second, and that gain is counted. One that runs out of steps may have up to 50 meV left. The size correction (after Kumagai and Oba) uses a static permittivity of 34 to 93 by axis, from our DFT code's perturbation theory with r²SCAN. That functional gives this crystal a direct gap of only 0.38 eV, so the permittivity is a rough one, from a coarse k-mesh that avoids the points of high symmetry. Of three sites it is on the one that is lowest at a charge of −1, by 0.01 and 0.01 eV in PBEsol. Its other charges were started only there, and on another site its levels may differ.", "Aligned by the mean electrostatic potential, HSE06's valence-band top lies 0.08 eV below r²SCAN+rVV10's, and its conduction-band bottom 0.11 eV above r²SCAN+rVV10's, whose gap is 0.37 eV with the supercell's settings. These values leave out spin–orbit coupling, which narrows the ground state's gap by 0.02 eV. Unless it is said below, a deep level stays put while those edges move, so its depth changes by that edge's shift.", "With r²SCAN+rVV10, VASP also relaxed the states that the first supercell counted, and that come within 1 eV of being stable, in a larger supercell, of 128 atoms whose images lie 16.8 Å apart, and corrected them likewise. That changed their energies by −0.02 eV at −1. Those relaxations had one k-point, and the energies are from a last single point on a shifted 2×2×2 mesh, which is four k-points. In the first supercell the perfect crystal's atoms relaxed by 0.18 Å (root mean square) from the structure that gives its band edges, and in the larger by only 0.02 Å. So the first move is taken to be an artefact of that cell's one k-point, and those changes include undoing it. The search for the defect's site and structures, and for the charges that it holds, was made in the first cell, so a lower site or state may have been missed, and the bond lengths that are given here are rough. The results include those changes, while the structures and the energy of any state that wasn't run there are the first cell's. Counting from the valence-band top, the first cell alone gave (0/−1) shallow, under 0.01 eV from the valence-band top by a hydrogen-like model.", "The level (0/−1) is shallow: no deeper state of its hole was found by a search that began in PBEsol, and a hydrogen-like model with a calculated band mass of 0.13 free-electron masses binds it by under 0.01 eV.", "At a charge of −1, it has 6 Te at 2.89 to 3.25 Å, where Ge had 6 Te at 2.81 to 3.30 Å.", "These energies put the crystal 30 meV per atom above its competing phases of other formulas, which is within the functional's error, so it is taken as level with them, which narrows the chemical potentials' range or fixes them.", "With the Fermi level less than 0.06 eV below the conduction-band bottom its energy is below zero, so it would form until it had pushed the Fermi level back.", "The remaining notes are on the crystal's structure and ground state.", "In r²SCAN+rVV10, a gap as narrow as this crystal's is often half the real one, or less."]}, "run_times": {"this_property": ["Our DFT code, r²SCAN single point, 2 runs (16 atoms): 9 s (3×3×3 k-mesh) and 27 s (108 k-points) on 4 vCPUs (Intel Xeon 6975P-C).", "Our DFT code, r²SCAN single point with band energies, 4 runs (16 atoms): from 13 s (4×4×4 k-mesh, bands at 3 k-points) to 1.9 min (4×4×4 k-mesh, bands at 50 k-points) on 4 vCPUs, summing to 3.2 min.", "Our DFT code, HSE06 single point with band energies (16 atoms, 50 k-points, bands at 3 k-points): 4.4 min on 16 vCPUs (AMD EPYC).", "Our DFT code, r²SCAN DFPT permittivity and Born charges with their ground state (16 atoms, 25 k-points): 4.3 min on 16 vCPUs (AMD EPYC).", "Our DFT code, r²SCAN DFPT Γ-point phonons with their ground state (16 atoms, 25 k-points): 29 min on 16 vCPUs (AMD EPYC).", "pydefect, finite-size charge corrections, 9 runs: 2 to 4 s each on 4 vCPUs, summing to 21 s.", "Its runs, timed or not, include those on the perfect crystal, and any on an element, but not those behind its hull of competing phases."]}}